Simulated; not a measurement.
{"formula": "CrO2", "space_group": "P4_2/mnm", "property": "magnetic moments under pressure", "method": {"name": "r²SCAN+U (U = 1 eV on Cr), from cells of slightly less and more volume with the shape and atoms relaxed, at 0 K", "program": "dft", "known_error": "In our tests of r²SCAN on three strongly magnetic metals, the net moment's fall with pressure was within 12% of the measured one in two of them, but three times too small in YFe₂, and in 29 crystals whose d ln m/d ln V was 1 or more, another meta-GGA found no magnetic order in half, and typically differed by a factor of two in the rest."}, "notes": ["The remaining notes are on the crystal's structure and ground state.", "r²SCAN+U can choose the wrong magnetic order, or give one to a crystal that really has none."], "caution": "The crystal's structure or ground state is in some doubt; see the notes after the results.", "values": {"log_moment_slope_with_log_volume": 0.99, "hydrostatic_bulk_modulus_GPa": 243}, "measured": ["The measured bulk modulus is 235 GPa, by high-pressure x-ray diffraction (quoted by Huang et al., RSC Advances, 2018).", "A bulk modulus that is fitted to volumes under pressure depends on how fast the fit lets it rise with pressure, and can be off by several per cent. At room temperature it also tends to lie below its value at 0 K.", "Measured: bulk modulus 235 GPa (powder, high-pressure X-ray diffraction)."], "structure": {"cell": {"a": 4.41, "c": 2.925}, "sites": [["Cr", "2a", 0, 0, 0], ["O", "4f", 0.3025, 0.3025, 0]], "relaxed_in": "r²SCAN+U (U = 1 eV on Cr)", "starting_structure": "a calculated one from the Open Quantum Materials Database"}, "ground_state": {"method": "r²SCAN+U", "program": "dft", "energy_above_hull_meV_per_atom": 0, "magnetic_order": "ferromagnetic"}, "notes_on_the_results": {"notes": ["With 2% less and more volume (steps of 0.02 in ln V), and the shape and atoms relaxed, in the same magnetic order, the pressure changes by +5.12 and −4.61 GPa, which is a bulk modulus of 243 GPa. Each 1% of volume changes a by 0.38% and c by 0.24%.", "The integral of the spin density's size, which is 0.91 μB per atom, changes by −1.92% when squeezed and by +2.03% when stretched, so d ln m/d ln V is 0.99. The net moment doesn't change.", "The remaining notes are on the crystal's structure and ground state.", "The crystal's relaxation began in space group Pnnm with 6 atoms in the primitive cell, and ended within 0.03 Å of the higher symmetry of space group P4_2/mnm.", "The crystal comes out as a metal with its U, which suits insulators: a U favours moments, and an order of charges or orbitals that would open a gap can be missed."]}, "run_times": {"this_property": ["r²SCAN+U relaxation in a fixed cell, 5 runs (6 atoms, 1,536 k-points, spin-polarised): from 6 s (3 steps) to 19 s (1 step) on 16 vCPUs, summing to 51 s."]}}